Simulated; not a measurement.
{"material": "amorphous Hf₅₁Al₂₄Sr₁₆Ti₉ oxide", "family": "amorphous high-κ oxides", "design": {"base": "Hf", "second": "Al", "second_percent": 24, "third": "Sr", "third_percent": 16, "fourth": "Ti", "fourth_percent": 9, "nitrogen": 0}, "nominal_atomic_percent": {"Al": 8.82, "Hf": 18.75, "O": 63.24, "Sr": 5.88, "Ti": 3.31}, "method": "One cell of this glass, which learned potentials quenched from the melt and DFT then relaxed. One cell's values scatter about the glass's. Springs kept the hot anions from pairing. So fast a quench leaves more disorder than a real glass has, and the composition may really crystallise or unmix. VASP then calculated the cells in r²SCAN+rVV10 at one k-point, without spin. A cell counts as relaxed if no force is over 0.15 eV/Å. A learned potential proposes how the ions follow a strain or a field, and directions in which it slides are pinned. That can leave one cell's modulus a fifth too high. The moduli are Voigt's averages, an upper bound. Neighbours are counted within 1.32 times the cation's usual distance to its three nearest anions, and their means are over the cations. The mean bond length averages each kind of bond's median. The formation energy is from the elements' crystals and molecules, whose runs had their own cutoff and k-meshes, with no correction. The electrons' responses are plain r²SCAN's. The spectrum is of independent electrons on a finer mesh, with the empty bands raised by HSE06's shift. Tauc's line is fitted where α is 30,000 to 200,000 per cm, and no gap is given where it ends well below the cells' lowest transitions. The index is at 633 nm, from ε∞ in a finite field, with that spectrum's dispersion.", "check_against_measurements": {"summary": "Against measurements on dense films and bulk glasses of oxides and oxynitrides, this method's mean error, and its root-mean-square error in a change, were: density 1% low and 5% (45 cases); Young's modulus 18% low and 21% (29 cases); index 1% high and 3% (34 cases); dielectric constant κ 3% low and 37% (76 cases); Tauc gap 13% low and 23% (31 cases, and 1 with no value). Over amorphous materials of all sorts, they were 1% high and 2% for 50 bond lengths, and 1% high and 13% for 53 coordination numbers. No formation energy or thermal conductivity was compared.", "properties": {"density": {"bar": "met", "least_change_taken_as_resolved": "12%"}, "Young's modulus": {"bar": "missed, with an error in a change of 21% (23% among films), against a bar of 11% and 64% for predicting no change", "least_change_taken_as_resolved": "26%"}, "refractive index": {"bar": "missed, with an error in a change of 4.1% among films, against a bar of 3.5% and 19% for predicting no change", "least_change_taken_as_resolved": "7%"}, "dielectric constant κ": {"bar": "missed, with an error in a change of 37% (45% among films), against a bar of 15% and 90% for predicting no change", "least_change_taken_as_resolved": "57%"}, "Tauc gap": {"bar": "missed, with an error in a change of 23%, against a bar of 9% and 39% for predicting no change", "least_change_taken_as_resolved": "26%"}, "mean bond length": {"bar": "missed, with an error in a change of 2.7% among films, against a bar of 2% and 22% for predicting no change", "least_change_taken_as_resolved": "4%"}, "mean coordination number": {"bar": "missed, with an error in a change of 13% (15% among films), against a bar of 10% and 69% for predicting no change", "least_change_taken_as_resolved": "17%"}}}, "atoms_in_the_cell": {"Al": 10, "Hf": 19, "O": 65, "Sr": 6, "Ti": 3}, "density_g_per_cm3": 6.584, "youngs_modulus_gpa": 116.242, "mean_coordination": 5.816, "mean_bond_length_angstrom": 2.118, "formation_energy_ev_per_atom": -3.528, "static_dielectric_constant": 13.96, "refractive_index": 1.921, "tauc_gap_ev": 4.842, "bulk_modulus_gpa": 108.282, "shear_modulus_gpa": 43.995, "electronic_dielectric_constant": 3.594, "hse06_gap_between_levels_at_gamma_ev": 4.82, "failures": [], "structure_from_the_learned_potential": {"cubic_cell_side_angstrom": 11.078, "positions_angstrom": {"Al": [[1.711, 3.924, 3.837], [1.806, 6.579, 1.663], [6.691, 8.394, 3.329], [3.026, 1.271, 2.361], [5.258, 6.185, 8.686], [10.4, 5.139, 2.619], [3.671, 4.796, 10.891], [5.296, 2.186, 10.291], [4.935, 6.084, 2.395], [10.238, 8.036, 10.669]], "Hf": [[3.192, 9.653, 10.841], [6.604, 8.508, 6.618], [5.783, 0.013, 1.386], [1.897, 6.953, 9.588], [9.041, 0.175, 7.755], [0.8, 5.738, 6.694], [0.93, 10.04, 8.424], [5.187, 3.206, 2.629], [6.451, 3.111, 7.218], [8.871, 2.491, 2.253], [11.018, 4.663, 10.592], [8.835, 10.974, 0.529], [5.767, 10.882, 8.768], [10.171, 8.414, 2.656], [3.403, 8.743, 6.963], [9.701, 3.046, 5.435], [2.315, 1.861, 10.075], [11.032, 0.658, 3.872], [9.569, 8.618, 5.744]], "O": [[10.75, 6.97, 5.687], [8.411, 8.511, 3.848], [5.131, 2.069, 0.947], [8.183, 7.348, 6.499], [5.048, 7.469, 7.495], [3.38, 6.75, 2.492], [6.952, 9.179, 8.63], [9.096, 2.301, 8.207], [5.306, 4.958, 3.725], [9.003, 1.607, 4.135], [1.98, 4.792, 5.371], [3.114, 3.042, 3.22], [7.563, 0.812, 2.026], [0.292, 8.377, 9.399], [9.504, 4.228, 3.813], [6.994, 0.982, 7.675], [10.251, 0.727, 2.053], [6.03, 7.755, 4.86], [4.203, 0.956, 9.357], [5.259, 2.349, 5.944], [10.317, 9.642, 7.278], [6.391, 7.047, 2.225], [5.022, 10.094, 6.904], [6.202, 6.785, 10.058], [1.058, 5.174, 2.74], [2.083, 10.277, 6.826], [8.917, 1.984, 0.171], [10.105, 9.306, 0.858], [6.516, 0.743, 10.461], [4.838, 1.232, 3.189], [8.579, 7.629, 10.442], [10.063, 4.034, 1.29], [10.444, 1.276, 6.238], [11.07, 6.611, 0.232], [10.634, 9.751, 4.238], [1.953, 0.411, 3.548], [9.084, 4.486, 9.945], [3.759, 5.982, 9.581], [6.559, 3.184, 9.446], [5.59, 4.884, 7.549], [0.563, 5.584, 8.835], [10.874, 3.918, 6.858], [1.981, 2.094, 7.746], [3.832, 3.282, 10.064], [0.589, 2.949, 9.739], [5.811, 9.846, 3.028], [3.233, 8.053, 5.23], [0.502, 2.658, 4.229], [8.899, 10.68, 9.652], [2.405, 7.948, 0.358], [10.963, 0.641, 8.619], [8.006, 10.054, 6.207], [3.644, 10.761, 1.416], [2.231, 1.913, 0.909], [9.413, 6.554, 2.459], [7.873, 3.683, 5.978], [2.017, 5.29, 0.208], [0.929, 7.851, 2.601], [2.78, 8.833, 8.988], [5.153, 9.561, 10.485], [7.323, 9.611, 0.76], [1.814, 10.937, 10.123], [4.858, 4.812, 1.126], [2.237, 6.926, 7.468], [7.201, 3.554, 2.357]], "Sr": [[6.723, 0.545, 4.686], [4.153, 5.858, 5.612], [7.677, 5.612, 0.653], [3.126, 1.304, 5.756], [7.662, 5.746, 4.495], [2.954, 9.084, 3.243]], "Ti": [[6.956, 8.441, 10.307], [8.376, 2.845, 9.749], [0.254, 2.305, 7.868]]}}, "structure_relaxed_by_dft": {"cubic_cell_side_angstrom": 11.064, "positions_angstrom": {"Al": [[1.702, 3.924, 3.832], [1.794, 6.573, 1.656], [6.677, 8.386, 3.318], [3.02, 1.276, 2.365], [5.245, 6.167, 8.674], [10.381, 5.149, 2.62], [3.661, 4.787, 10.874], [5.302, 2.18, 10.276], [4.927, 6.088, 2.383], [10.217, 8.024, 10.661]], "Hf": [[3.186, 9.635, 10.827], [6.601, 8.497, 6.609], [5.768, 0.022, 1.387], [1.889, 6.949, 9.574], [9.04, 0.181, 7.725], [0.796, 5.732, 6.689], [0.932, 10.034, 8.414], [5.176, 3.212, 2.624], [6.453, 3.1, 7.204], [8.871, 2.491, 2.255], [11.015, 4.658, 10.586], [8.813, 10.97, 0.522], [5.769, 10.852, 8.763], [10.146, 8.412, 2.652], [3.4, 8.728, 6.958], [9.694, 3.039, 5.43], [2.327, 1.862, 10.067], [11.009, 0.651, 3.891], [9.564, 8.605, 5.738]], "O": [[10.731, 6.949, 5.661], [8.393, 8.517, 3.847], [5.132, 2.072, 0.941], [8.175, 7.333, 6.496], [5.046, 7.458, 7.493], [3.371, 6.749, 2.478], [6.955, 9.151, 8.636], [9.095, 2.309, 8.168], [5.305, 4.966, 3.712], [8.99, 1.601, 4.136], [1.976, 4.788, 5.367], [3.11, 3.045, 3.224], [7.547, 0.816, 2.025], [0.287, 8.378, 9.401], [9.504, 4.226, 3.817], [6.992, 0.983, 7.67], [10.224, 0.718, 2.062], [6.027, 7.742, 4.85], [4.213, 0.95, 9.351], [5.257, 2.34, 5.926], [10.315, 9.629, 7.267], [6.38, 7.051, 2.199], [5.028, 10.075, 6.912], [6.189, 6.748, 10.05], [1.05, 5.169, 2.732], [2.089, 10.27, 6.816], [8.907, 1.992, 0.179], [10.077, 9.295, 0.853], [6.517, 0.728, 10.462], [4.818, 1.229, 3.175], [8.562, 7.605, 10.442], [10.039, 4.046, 1.29], [10.443, 1.253, 6.208], [11.059, 6.602, 0.236], [10.625, 9.728, 4.24], [1.943, 0.414, 3.55], [9.082, 4.47, 9.928], [3.744, 5.969, 9.56], [6.562, 3.172, 9.43], [5.589, 4.872, 7.536], [0.554, 5.58, 8.822], [10.874, 3.907, 6.846], [2.0, 2.097, 7.755], [3.84, 3.278, 10.045], [0.599, 2.948, 9.734], [5.791, 9.838, 3.028], [3.236, 8.028, 5.223], [0.495, 2.658, 4.227], [8.903, 10.688, 9.627], [2.385, 7.934, 0.356], [10.953, 0.654, 8.599], [7.998, 10.038, 6.203], [3.627, 10.756, 1.408], [2.233, 1.928, 0.916], [9.382, 6.555, 2.46], [7.86, 3.678, 5.959], [2.009, 5.274, 0.212], [0.911, 7.837, 2.599], [2.769, 8.828, 8.973], [5.14, 9.537, 10.463], [7.304, 9.601, 0.757], [1.824, 10.932, 10.101], [4.846, 4.804, 1.124], [2.228, 6.931, 7.455], [7.196, 3.551, 2.358]], "Sr": [[6.717, 0.537, 4.665], [4.15, 5.837, 5.605], [7.666, 5.584, 0.651], [3.119, 1.301, 5.742], [7.651, 5.735, 4.492], [2.924, 9.077, 3.253]], "Ti": [[6.935, 8.406, 10.311], [8.381, 2.833, 9.728], [0.271, 2.314, 7.866]]}}, "run_times": ["melt and quench on the learned potential PET-MAD-S 1.6 (with VASP's single points, to correct its pressure), 6 runs (98 to 103 atoms): 4,542 to 9,160 s each on 4 vCPUs (AMD EPYC, Intel Xeon).", "r²SCAN+rVV10 relaxation in VASP, 6 runs (98 to 103 atoms): 300 to 885 s each on 16 vCPUs (AMD EPYC, Intel Xeon).", "r²SCAN response to a field in VASP, 4 runs (98 to 103 atoms): 699 to 2,618 s each on 16 vCPUs (AMD EPYC, Intel Xeon).", "r²SCAN+rVV10 force constants in VASP, 4 runs (98 to 103 atoms): 617 to 1,974 s each on 16 vCPUs (AMD EPYC, Intel Xeon).", "r²SCAN+rVV10 elastic constants in VASP, 6 runs (98 to 103 atoms): 736 to 2,396 s each on 16 vCPUs (AMD EPYC, Intel Xeon).", "HSE06 levels in VASP, 4 runs (98 to 103 atoms): 155 to 328 s each on 16 vCPUs (AMD EPYC, Intel Xeon).", "r²SCAN optical spectrum in VASP, 4 runs (98 to 103 atoms): 483 to 998 s each on 16 vCPUs (AMD EPYC, Intel Xeon)."]}